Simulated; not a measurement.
{"formula": "Mg2SiO4", "space_group": "P-3m1", "property": "Seebeck coefficient against doping and temperature", "of": {"carriers": "holes"}, "method": {"name": "Boltzmann equation at a constant relaxation time, on r²SCAN's bands with spin–orbit coupling", "program": "The DFT code and BoltzTraP2 26.3.1"}, "notes": ["BoltzTraP2 interpolated the bands from 72 k-points that symmetry leaves distinct, and misses further points near the edges by about 1 meV.", "Each mass is that of one parabolic band with as many holes and the same conductivity or Seebeck coefficient.", "The values without an axis are for grains of all orientations side by side.", "While one sign of carrier conducts, the coefficient depends on how the relaxation time changes with energy, and not on its length. The second set of values has scattering in proportion to the density of states, which in doped crystals missed measurements by more, nearly always falling short, and sometimes had the wrong sign.", "Doping only moves the Fermi level in the static crystal's bands, which is crude at 10²¹ per cm³. Phonon drag and polarons are left out, and whether the crystal can be so doped or so heated isn't calculated.", "The remaining notes are on the crystal's structure and ground state.", "A real form can lie above another if it is made at high pressure or temperature. DFT can also misrank two forms, as r²SCAN puts rutile above anatase, and hcp Co above bcc.", "The gap in r²SCAN is typically 20 to 30% too narrow, by our tests."], "caution": "Some of these results are doubtful; see the notes after them.", "values": {"net_doping_per_cm3": [1e+18, 1e+19, 1e+20, 1e+21], "seebeck_coefficient_microvolt_per_K": {"300 K": [669, 471, 277, 111], "600 K": [763, 564, 367, 179], "900 K": [811, 613, 415, 221]}, "seebeck_coefficient_with_scattering_by_density_of_states_microvolt_per_K": {"300 K": [602, 405, 212, 50], "600 K": [698, 499, 302, 118], "900 K": [755, 557, 360, 169]}, "seebeck_coefficient_by_axis_microvolt_per_K": {"a": {"300 K": [674, 476, 282, 118], "600 K": [770, 572, 374, 186], "900 K": [815, 617, 419, 224]}, "c": {"300 K": [650, 452, 256, 70], "600 K": [718, 520, 322, 128], "900 K": [783, 585, 388, 199]}}, "conductivity_over_relaxation_time_1e18_per_ohm_m_s": {"300 K": [0.0064, 0.064, 0.62, 5.2], "600 K": [0.0044, 0.044, 0.44, 3.8], "900 K": [0.0032, 0.032, 0.32, 2.9]}, "conductivity_over_relaxation_time_by_axis_1e18_per_ohm_m_s": {"a": {"300 K": [0.0079, 0.078, 0.77, 6.6], "600 K": [0.0058, 0.058, 0.57, 5.1], "900 K": [0.0043, 0.043, 0.43, 3.9]}, "c": {"300 K": [0.0034, 0.034, 0.33, 2.3], "600 K": [0.0018, 0.018, 0.18, 1.3], "900 K": [0.0011, 0.011, 0.11, 0.91]}}, "fermi_level_below_the_valence_band_top_eV": {"300 K": [-0.14, -0.08, -0.02, 0.07], "600 K": [-0.34, -0.22, -0.1, 0.03], "900 K": [-0.57, -0.4, -0.22, -0.03]}, "conductivity_mass_in_electron_masses": {"300 K": [4.4, 4.4, 4.5, 5.4], "600 K": [6.3, 6.3, 6.4, 7.3], "900 K": [8.7, 8.7, 8.8, 9.6]}, "seebeck_mass_in_electron_masses": {"300 K": [3.9, 3.9, 3.9, 4.1], "600 K": [4.0, 4.0, 4.0, 4.0], "900 K": [3.9, 3.9, 3.9, 3.8]}, "highest_power_factor_over_relaxation_time_1e10_W_per_m_K2_s": {"300 K": 6.9, "600 K": 12, "900 K": 14}, "doping_at_that_power_factor_per_cm3": {"300 K": 5e+20, "600 K": 1e+21, "900 K": 1e+21}, "seebeck_coefficient_at_that_power_factor_microvolt_per_K": {"300 K": 150, "600 K": 179, "900 K": 221}, "gap_of_these_bands_eV": 5.62}, "structure": {"cell": {"a": 5.939, "c": 4.777}, "sites": [["Mg", "1a", 0, 0, 0], ["Mg", "3f", 0.5, 0, 0.5], ["Si", "2d", "1/3", "2/3", 0.073], ["O", "2d", "1/3", "2/3", 0.735], ["O", "6i", 0.1884, 0.8116, 0.2232]], "relaxed_in": "r²SCAN", "starting_structure": "a calculated one from the Materials Project"}, "ground_state": {"method": "r²SCAN", "program": "dft", "energy_above_hull_meV_per_atom": 66, "magnetic_order": "none"}, "notes_on_the_results": {"notes": ["The bands have a gap of 5.62 eV, against a gap of 5.62 eV without spin–orbit coupling.", "Within 0.3 eV of their top, the valence bands have maxima at Γ (one valley).", "The highest power factor is sought among the dopings of 10¹⁷ to 10²¹ per cm³ that give the coefficient the carriers' own sign, and leave the Fermi level within 0.5 eV of the gap. At 600 and 900 K it is still rising at one of those limits.", "The remaining notes are on the crystal's structure and ground state.", "The crystal lies 66 meV per atom above another structure of this formula, a measured one (COD 9014297) in space group Pnma."], "on_the_method": {"known_error": "In our only tests with gaps over 1 eV in r²SCAN, on three oxides and TiCoSb, whose gaps reach 2.2 eV, it fell short of all 14 measured coefficients, typically by a third."}}, "run_times": {"this_property": ["r²SCAN+SOC single point with band energies, 3 runs (14 atoms, 80 k-points): from 4 s (bands at 6 k-points) to 10 s (bands at 39 k-points) on 16 vCPUs (AMD EPYC), summing to 22 s.", "BoltzTraP2, band interpolation and Boltzmann transport (14 atoms, 9 bands, 72 irreducible k-points): 8 s on 4 vCPUs (AMD EPYC).", "BoltzTraP2, band interpolation and search for valleys (14 atoms, 9 bands, 72 irreducible k-points): 3 s on 4 vCPUs (AMD EPYC).", "Together these used 6.6 vCPU-minutes."]}}